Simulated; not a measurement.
{"material": "amorphous Si₉₅Mg₅ oxide", "family": "silicate glasses and oxynitrides", "design": {"base": "Si", "second": "Mg", "second_percent": 5, "third": null, "third_percent": 0, "fourth": null, "fourth_percent": 0, "nitrogen": 0}, "nominal_atomic_percent": {"Mg": 1.69, "O": 66.1, "Si": 32.2}, "method": "One cell of this glass, which learned potentials quenched from the melt and DFT then relaxed. One cell's values scatter about the glass's. Springs kept the hot anions from pairing. So fast a quench leaves more disorder than a real glass has, and the composition may really crystallise or unmix. VASP then calculated the cells in r²SCAN+rVV10 at one k-point, without spin. A learned potential proposes how the ions follow a strain or a field, and directions in which it slides are pinned. That can leave one cell's modulus a fifth too high. The moduli are Voigt's averages, an upper bound. Neighbours are counted within 1.32 times the cation's usual distance to its three nearest anions, and their means are over the cations. The mean bond length averages each kind of bond's median. The formation energy is from the elements' crystals and molecules, with no correction. The electrons' responses are plain r²SCAN's. The spectrum is of independent electrons on a finer mesh, with the empty bands raised by HSE06's shift. Tauc's line is fitted where α is 30,000 to 200,000 per cm, and no gap is given where it ends well below the cells' lowest transitions. The index is at 633 nm, from ε∞ in a finite field, with that spectrum's dispersion.", "check_against_measurements": {"summary": "Against measurements on dense films and bulk glasses of oxides and oxynitrides, this method's mean error, and its root-mean-square error in a change, were: density 1% low and 5% (45 cases); Young's modulus 18% low and 21% (29 cases); index 1% high and 3% (34 cases); dielectric constant κ 3% low and 37% (76 cases); Tauc gap 13% low and 23% (31 cases, and 1 with no value). Over amorphous materials of all sorts, they were 1% high and 2% for 50 bond lengths, and 1% high and 13% for 53 coordination numbers. No formation energy or thermal conductivity was compared.", "properties": {"density": {"bar": "met", "least_change_taken_as_resolved": "12%"}, "Young's modulus": {"bar": "missed, with an error in a change of 21% (23% among films), against a bar of 11% and 64% for predicting no change", "least_change_taken_as_resolved": "26%"}, "refractive index": {"bar": "missed, with an error in a change of 4.1% among films, against a bar of 3.5% and 19% for predicting no change", "least_change_taken_as_resolved": "7%"}, "dielectric constant κ": {"bar": "missed, with an error in a change of 37% (45% among films), against a bar of 15% and 90% for predicting no change", "least_change_taken_as_resolved": "57%"}, "Tauc gap": {"bar": "missed, with an error in a change of 23%, against a bar of 9% and 39% for predicting no change", "least_change_taken_as_resolved": "26%"}, "mean bond length": {"bar": "missed, with an error in a change of 2.7% among films, against a bar of 2% and 22% for predicting no change", "least_change_taken_as_resolved": "4%"}, "mean coordination number": {"bar": "missed, with an error in a change of 13% (15% among films), against a bar of 10% and 69% for predicting no change", "least_change_taken_as_resolved": "17%"}}}, "atoms_in_the_cell": {"Mg": 2, "O": 66, "Si": 32}, "density_g_per_cm3": 2.284, "youngs_modulus_gpa": 70.783, "mean_coordination": 4.0, "mean_bond_length_angstrom": 1.644, "formation_energy_ev_per_atom": -2.989, "static_dielectric_constant": 4.133, "refractive_index": 1.479, "tauc_gap_ev": 7.535, "bulk_modulus_gpa": 46.05, "shear_modulus_gpa": 28.454, "electronic_dielectric_constant": 2.164, "hse06_gap_between_levels_at_gamma_ev": 6.258, "failures": [], "structure_from_the_learned_potential": {"cubic_cell_side_angstrom": 11.352, "positions_angstrom": {"Mg": [[2.409, 3.726, 8.917], [11.04, 1.718, 7.963]], "O": [[9.236, 0.884, 1.227], [6.79, 0.796, 8.169], [8.082, 6.001, 5.981], [2.799, 5.765, 0.981], [2.296, 4.217, 5.488], [2.84, 1.6, 0.34], [7.335, 10.28, 3.854], [0.545, 0.502, 1.127], [7.516, 0.446, 10.629], [7.621, 10.024, 1.243], [6.751, 2.965, 3.336], [5.85, 10.148, 9.359], [7.95, 5.805, 1.435], [1.571, 2.581, 7.485], [3.149, 1.792, 5.414], [4.7, 6.339, 10.586], [5.295, 6.264, 1.758], [11.281, 8.825, 9.799], [7.253, 5.426, 10.335], [6.808, 5.644, 3.76], [5.051, 2.843, 1.111], [8.638, 1.255, 3.98], [3.964, 3.473, 7.39], [3.702, 3.528, 10.226], [3.49, 6.335, 6.548], [3.378, 8.688, 5.676], [4.81, 8.387, 7.744], [10.878, 7.972, 3.7], [4.723, 1.415, 3.356], [9.143, 2.093, 7.691], [10.279, 5.574, 4.428], [0.111, 4.029, 9.25], [9.547, 4.518, 11.098], [2.886, 10.615, 1.408], [5.053, 1.214, 10.273], [9.346, 9.872, 8.439], [7.034, 1.975, 5.88], [10.761, 2.145, 10.782], [3.254, 10.854, 4.401], [5.46, 5.511, 8.329], [0.585, 6.766, 11.253], [5.172, 9.69, 2.413], [10.02, 10.401, 3.977], [6.662, 0.94, 1.716], [1.263, 6.555, 5.047], [8.755, 3.666, 4.965], [8.574, 10.974, 6.068], [5.709, 7.262, 5.538], [1.373, 5.456, 7.588], [7.126, 7.954, 2.666], [10.24, 4.779, 6.917], [3.747, 8.199, 0.791], [0.653, 5.943, 2.471], [0.723, 4.229, 0.461], [9.9, 8.792, 6.067], [2.741, 8.683, 3.147], [0.982, 9.611, 5.046], [2.17, 1.356, 2.916], [10.667, 6.503, 8.883], [7.306, 9.024, 7.239], [9.346, 7.139, 10.968], [6.654, 7.672, 9.39], [5.786, 4.64, 5.904], [6.697, 3.311, 8.014], [10.203, 10.914, 10.675], [0.216, 11.299, 8.459]], "Si": [[7.749, 2.491, 4.532], [3.319, 1.044, 4.011], [6.013, 6.22, 9.666], [8.515, 5.764, 11.28], [9.319, 5.019, 5.587], [10.799, 7.374, 10.26], [10.909, 3.739, 10.809], [6.259, 0.349, 9.614], [6.783, 6.419, 2.366], [2.523, 9.444, 4.573], [10.689, 10.27, 9.268], [8.784, 9.638, 6.965], [1.196, 5.71, 0.972], [5.78, 2.103, 2.358], [4.383, 7.678, 6.376], [6.196, 8.88, 8.425], [10.553, 0.766, 0.3], [2.717, 2.936, 6.406], [10.789, 9.206, 4.74], [4.133, 6.631, 0.7], [6.783, 9.514, 2.539], [2.098, 5.689, 6.111], [7.795, 0.234, 0.839], [7.574, 2.022, 7.444], [11.195, 5.224, 8.117], [2.114, 0.685, 1.43], [0.114, 6.492, 3.878], [6.585, 5.919, 5.318], [5.482, 4.172, 7.427], [3.661, 9.316, 1.946], [4.193, 2.333, 11.13], [8.618, 11.076, 4.447]]}}, "structure_relaxed_by_dft": {"cubic_cell_side_angstrom": 11.336, "positions_angstrom": {"Mg": [[2.361, 3.696, 8.903], [11.02, 1.667, 7.84]], "O": [[9.238, 0.853, 1.235], [6.784, 0.786, 8.143], [8.055, 5.988, 6.038], [2.811, 5.755, 1.017], [2.28, 4.234, 5.472], [2.817, 1.6, 0.278], [7.326, 10.283, 3.845], [0.561, 0.462, 1.121], [7.525, 0.466, 10.599], [7.595, 10.01, 1.227], [6.734, 2.983, 3.311], [5.852, 10.138, 9.368], [7.931, 5.772, 1.436], [1.538, 2.568, 7.437], [3.166, 1.825, 5.377], [4.732, 6.31, 10.608], [5.291, 6.274, 1.809], [11.277, 8.802, 9.788], [7.277, 5.401, 10.298], [6.841, 5.645, 3.786], [5.02, 2.844, 1.099], [8.631, 1.275, 3.975], [3.934, 3.476, 7.383], [3.699, 3.548, 10.184], [3.466, 6.352, 6.549], [3.395, 8.707, 5.653], [4.789, 8.38, 7.756], [10.843, 7.966, 3.664], [4.741, 1.382, 3.334], [9.129, 2.092, 7.631], [10.24, 5.586, 4.453], [0.146, 4.022, 9.263], [9.56, 4.504, 11.097], [2.926, 10.626, 1.404], [5.055, 1.23, 10.246], [9.327, 9.829, 8.429], [6.995, 1.966, 5.85], [10.758, 2.132, 10.796], [3.196, 10.865, 4.376], [5.451, 5.504, 8.32], [0.597, 6.731, 11.247], [5.169, 9.654, 2.433], [10.007, 10.405, 3.97], [6.666, 0.958, 1.693], [1.236, 6.573, 5.054], [8.721, 3.672, 4.975], [8.566, 10.967, 6.065], [5.694, 7.257, 5.543], [1.364, 5.443, 7.585], [7.156, 7.944, 2.674], [10.223, 4.749, 6.931], [3.748, 8.187, 0.785], [0.639, 5.913, 2.486], [0.751, 4.199, 0.487], [9.86, 8.767, 6.039], [2.719, 8.679, 3.134], [0.965, 9.577, 5.05], [2.19, 1.406, 2.872], [10.641, 6.479, 8.891], [7.275, 9.019, 7.227], [9.341, 7.125, 10.982], [6.65, 7.656, 9.383], [5.753, 4.632, 5.895], [6.68, 3.298, 7.992], [10.201, 10.893, 10.644], [0.207, 11.259, 8.404]], "Si": [[7.722, 2.503, 4.514], [3.321, 1.063, 3.98], [6.021, 6.197, 9.657], [8.517, 5.742, 11.274], [9.291, 5.014, 5.613], [10.792, 7.356, 10.265], [10.92, 3.719, 10.816], [6.258, 0.359, 9.595], [6.793, 6.41, 2.388], [2.504, 9.44, 4.563], [10.677, 10.237, 9.241], [8.758, 9.617, 6.951], [1.21, 5.686, 0.995], [5.771, 2.108, 2.336], [4.369, 7.686, 6.377], [6.181, 8.87, 8.428], [10.551, 0.743, 0.303], [2.702, 2.945, 6.38], [10.757, 9.188, 4.719], [4.145, 6.619, 0.725], [6.78, 9.496, 2.538], [2.08, 5.7, 6.107], [7.791, 0.234, 0.825], [7.553, 2.013, 7.41], [11.178, 5.203, 8.125], [2.127, 0.697, 1.402], [0.092, 6.486, 3.879], [6.573, 5.913, 5.338], [5.457, 4.163, 7.421], [3.66, 9.304, 1.943], [4.18, 2.346, 11.088], [8.605, 11.079, 4.442]]}}, "run_times": ["melt and quench on the learned potential PET-MAD-S 1.6 (with VASP's single points, to correct its pressure), 5 runs (100 to 101 atoms): 4,221 to 4,540 s each on 4 vCPUs (AMD EPYC).", "r²SCAN+rVV10 relaxation in VASP, 6 runs (100 to 101 atoms): 286 to 644 s each on 16 vCPUs (AMD EPYC, Intel Xeon).", "r²SCAN response to a field in VASP, 4 runs (100 to 101 atoms): 786 to 1,847 s each on 16 vCPUs (AMD EPYC, Intel Xeon).", "r²SCAN+rVV10 force constants in VASP, 4 runs (100 to 101 atoms): 409 to 690 s each on 16 vCPUs (AMD EPYC, Intel Xeon).", "r²SCAN+rVV10 elastic constants in VASP, 6 runs (100 to 101 atoms): 591 to 1,099 s each on 16 vCPUs (AMD EPYC, Intel Xeon).", "HSE06 levels in VASP, 4 runs (100 to 101 atoms): 133 to 176 s each on 16 vCPUs (AMD EPYC, Intel Xeon).", "r²SCAN optical spectrum in VASP, 4 runs (100 to 101 atoms): 342 to 1,166 s each on 16 vCPUs (AMD EPYC, Intel Xeon).", "r²SCAN response to a field in VASP (again, by damped steps, as the Born charges had missed their sum rule), 2 runs (100 to 101 atoms): 1,650 to 3,247 s each on 16 vCPUs (AMD EPYC).", "melt and quench on the learned potential PET-MAD-S 1.6 (100 atoms): 3,268 s on 4 vCPUs (Intel Xeon)."]}